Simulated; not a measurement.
{"formula": "TaPd2Pt5", "space_group": "I4/mmm", "property": "relaxed structure and formation energy", "method": {"name": "r²SCAN", "program": "our DFT code", "known_error": "On alloys and other crystals with few anions or none in our tests, it missed measured formation enthalpies by 0.05 eV per atom and volumes by 1.5% on average. Its competing phases and elements may have used any of our builds. Put on one zero, their energies agreed within 0.13 meV per atom in nine of ten, but about one magnetic run in fifty ended in another state."}, "notes": ["A learned potential took the relaxation's first steps, and DFT finished it. No distortion of lower symmetry was looked for, except any that an order of spins or orbitals brings, so the crystal may be unstable against one.", "The values with spin–orbit coupling rest on a further run, with no atom moved. All the others leave it out. In our tests on six compounds, our DFT code and VASP differed by 0.01 eV per atom on average in the coupling's effect on the formation energy.", "The hull is built from a list of measured and predicted phases of these elements, in the same method. Most of those were relaxed by a learned potential and then loosely by DFT, which in a few left the potential's cell as it was.", "In our tests the cohesive energies of 22 transition metals missed by 0.4 eV per atom on average, and a compound carries its elements' errors in proportion.", "The states at the Fermi level are averaged over about 0.1 eV.", "A label such as Pt1 counts that element's sites, in the structure's order.", "The formation energy is relative to bcc Ta, fcc Pd (ferromagnetic in r²SCAN, unlike the real metal; the moments lower that metal by about 10 meV per Pd atom) and fcc Pt.", "Our list of phases has no other structure of this formula, so none was compared."], "structure": {"cell": {"a": 3.971, "c": 15.628}, "sites": [["Ta", "2a", 0, 0, 0], ["Pd", "4e", 0, 0, 0.2532], ["Pt", "2b", 0, 0, 0.5], ["Pt", "8g", 0, 0.5, 0.1213]], "relaxed_in": "r²SCAN", "before_relaxation": {"source": "a calculated one from the Alexandria database", "space_group": "I4/mmm", "cell": {"a": 4.007, "c": 15.724}, "sites": [["Ta", "2a", 0, 0, 0], ["Pd", "4e", 0, 0, 0.2534], ["Pt", "2b", 0, 0, 0.5], ["Pt", "8g", 0, 0.5, 0.1212]]}}, "values": {"formation_energy_eV_per_atom": -0.455, "energy_above_hull_meV_per_atom": 0, "cohesive_energy_eV_per_atom": 6.03, "band_gap_eV": 0.0, "states_at_fermi_level_per_eV_per_atom": 0.91, "unenhanced_sommerfeld_coefficient_mJ_per_K2_per_mol_of_atoms": 2.15, "density_g_per_cm3": 18.45, "volume_Å3_per_atom": 15.4, "magnetic_order": "none", "formation_energy_with_spin_orbit_eV_per_atom": -0.443, "band_gap_with_spin_orbit_eV": 0.0, "states_at_fermi_level_with_spin_orbit_per_eV_per_atom": 0.89, "dimensions_of_bonding": 3, "is_polar": false, "nearest_neighbours_Å": {"Pt–Pt": 2.75, "Ta–Pt": 2.75, "Pd–Pt": 2.79}, "neighbours": {"Ta": "12 Pt (8 at 2.75 and 4 at 2.81 Å) [cuboctahedron]", "Pd": "8 Pt (4 at 2.79 and 4 at 2.86 Å) and 4 Pd at 2.81 Å [cuboctahedron]", "Pt1": "8 Pt at 2.75 Å and 4 Ta at 2.81 Å [cuboctahedron]", "Pt2": "2 Ta at 2.75 Å, 6 Pt (2 at 2.75 and 4 at 2.81 Å) and 4 Pd (2 at 2.79 and 2 at 2.86 Å) [cuboctahedron]"}, "shortest_distances_of_other_pairs_Å": {"Ta–Pd": 3.96, "Ta–Ta": 3.97}, "lowest_mixture_of_other_formulas": [{"formula": "TaPdPt6", "space_group": "P4/mmm", "share_of_atoms": 0.545, "formation_energy_eV_per_atom": -0.469, "structure_is_by_analogy": true}, {"formula": "TaPd4Pt4", "space_group": "I4/mmm", "share_of_atoms": 0.409, "formation_energy_eV_per_atom": -0.403, "structure_is_by_analogy": true}, {"formula": "TaPt3", "space_group": "P2_1/m", "share_of_atoms": 0.045, "formation_energy_eV_per_atom": -0.769, "structure_is_from": "the Materials Project"}], "energy_above_that_mixture_meV_per_atom": 0}, "notes_on_the_results": {"notes": ["The relaxed crystal is itself among the listed phases, one from Alexandria.", "No lower state came from starting with parallel or opposed spins."]}, "run_times": {"relaxation_and_ground_state": ["The learned potential PET-MAD, first guess at the structure, which DFT may not use (8 atoms): 15 s on 4 vCPUs (AMD EPYC).", "Our DFT code, r²SCAN single point, 20 runs: from 6 s (8 atoms, 400 k-points, light settings) to 32 s (16 atoms, 196 k-points, spin-polarised, light settings) on 4 vCPUs (AMD EPYC), summing to 4.7 min.", "Our DFT code, r²SCAN single point, 2 runs (16 atoms, spin-polarised, light settings): 18 s (200 k-points) and 27 s (288 k-points) on 16 vCPUs (AMD EPYC).", "Our DFT code, r²SCAN relaxation (8 atoms, 400 k-points, 6 steps): 22 s on 4 vCPUs (AMD EPYC).", "Our DFT code, r²SCAN single point with band energies (8 atoms, 400 k-points, bands at 172 k-points): 24 s on 4 vCPUs (AMD EPYC).", "Our DFT code, r²SCAN single point with density of states (8 atoms, 144 k-points, 1,152-point k-mesh for the density of states): 14 s on 4 vCPUs (AMD EPYC).", "Our DFT code, r²SCAN+SOC single point with density of states (8 atoms, 144 k-points, 1,152-point k-mesh for the density of states): 16 s on 16 vCPUs (AMD EPYC).", "Together these used 40 vCPU-minutes."]}}